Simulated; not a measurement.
{"property": "adsorption energy", "adsorbate": "BuPO3H2", "adsorbate_name": "butylphosphonic acid", "adsorbate_formula": "C4H11O3P", "surface": "bare Ru(0001)", "series": ["Adsorption of butyl compounds, BuX, on bare Ru(0001), changing the head group X", "Adsorption of BuPO3H2 on the close-packed faces of bare metals, changing the metal", "Adsorption of BuPO3H2 on the metals, nitrides and oxides that meet in selective deposition, changing the surface", "Adsorption of BuPO3H2 on Ru(0001), changing how the surface is ended"], "definition": "The energy of the slab with one adsorbate, less those of the relaxed clean slab and the free adsorbate, so that a negative one means binding. It has no zero-point, thermal or spin–orbit term.", "method": "Plane-wave PAW DFT, with a dipole correction and Gaussian smearing of 0.2 eV, extrapolated to none. r²SCAN+rVV10 relaxed the slabs at a cutoff of 570 eV with a shifted 2×2 mesh, and their energies are single points with a shifted 3×3 mesh. rev-vdW-DF2 and vdW-DF2 each relaxed the lowest structure and its references again, with no search of its own (so a looser form may be lower in it) and with the slab scaled to its own lattice, at 510 eV (570 for vdW-DF2). The free adsorbate is in a box, at Γ with 0.01 eV of smearing, relaxed from a conformer that the learned potential OrbMol chose. The DFT code's cutoffs are the middle of a smooth edge, and its single points have its search for lower electronic states. The slab's runs have no spin.", "slab": "The slab was cut from the bulk crystal, with 4 atomic layers. The lowest 2 are held at the bulk's places. Its pattern was then repeated in a wider cell. Its cell has 100 Ru, and one adsorbate on one side, which is 0.63 per nm².", "search": "The learned potential PET-MAD with D3 and another learned potential proposed poses from 240 starts and 48 further moves. DFT took a few steps in 10 trials, and went on to relax 4. The search was for the whole molecule, and didn't look for its reactions, whose products may lie much lower. Starts were put in contact, so a barrier may lie between the gas and a structure here.", "known_errors": "Against 16 measured energies of NH₃ and small organic molecules on Cu, Ag, Au and Pt, r²SCAN+rVV10 failed our check. It missed them by 0.22 eV on average (31% of their mean), always binding too strongly, and changes between like cases by 0.22 eV (42%). The other methods' errors in the energies were 11% in rev-vdW-DF2, 34% in vdW-DF2 and 55% in RPBE (4 cases). None of those adsorbates had P. Against the RPA on its own structures, on Cu, Ru, Mo and TiN, r²SCAN+rVV10 bound molecules more strongly by 0.42 eV on average (44%, in 38 cases), and atoms and radicals by 0.45 eV (12%, in 17). rev-vdW-DF2 did so by 21% and 13%. In 70 random cases, two searches that were at least as thorough as this one differed by over 0.05 eV in five (by up to 1.2 eV, or about 50%), and in a sixth only one of them found a minimum with the molecule whole. So a lower structure is missed in a few per cent or more. In 25 cases, 1.3 to 2 times the area moved the energy by 0.02 eV on average (1%), and 0.19 at most. On ten metallic faces two more held layers moved CO's and O's energies by 0.06 eV on average (2%), and by 0.13 at most.", "adsorption_energy_eV": {"r²SCAN+rVV10": -1.81, "rev-vdW-DF2": -1.51, "vdW-DF2": -1.16}, "agreement": "The 3 functionals agree on the sign. They span 0.65 eV, or 36% of r²SCAN+rVV10's value.", "log10_of_the_desorption_rate_per_s": {"about": "Only an estimate, which takes the binding energy for the barrier. Its prefactor of 1e16 per second is assumed, and could be off by two or three powers of ten. Each 0.1 eV of error in the energy is about another, and r²SCAN+rVV10 mostly binds too strongly, so the true rate is probably higher, and may lie outside the range. A reaction may come first.", "150 °C": {"r²SCAN+rVV10": -6, "range_over_the_functionals": [-6, 2]}, "300 °C": {"r²SCAN+rVV10": 0, "range_over_the_functionals": [0, 6]}}, "in_r²SCAN+rVV10": {"geometry": {"about": "A bond here is a distance within 0.4 Å of the sum of two covalent radii, or 0.3 Å with H.", "binding": "1 of its O is bonded to 1 Ru of the surface.", "bonds_to_the_surface": {"adsorbate O (which had bonds to 1 P) to surface Ru": {"ang": [2.14], "bond_index_ICOBI": [0.26]}}, "height_of_its_lowest_O_over_the_outermost_Ru_ang": 2.15, "its_most_changed_bonds_free_and_adsorbed_ang": {"P–O": [[1.468, 1.5], [1.601, 1.573], [1.604, 1.58]], "O–H": [[0.964, 0.988], [0.963, 0.965]], "C–H": [[1.095, 1.108], [1.094, 1.106], [1.092, 1.101], [1.094, 1.103]]}, "largest_move_in_the_slab_but_for_H_ang": {"Ru": 0.04}, "shortest_distance_to_its_periodic_images_ang": 5.72}, "parts_of_the_energy_eV": {"straining_the_slab": 0.05, "straining_the_adsorbate": 0.17, "between_its_periodic_images_without_the_slab": 0.0, "joining_the_two_in_those_shapes": -2.03}, "rVV10's_term_within_the_whole_eV": -0.7, "bader_charges_e": {"net_on_the_adsorbate's_atoms": -0.03, "at_its_closest_bonds_before_and_after": {"adsorbate O (which had bonds to 1 P)": [-1.54, -1.5], "surface Ru": [-0.06, 0.17]}}, "dipole_of_the_free_adsorbate_debye": 1.45, "work_function_clean_and_covered_eV": [5.15, 4.28], "d_band_centre_of_the_clean_site_from_the_fermi_level_eV": {"Ru": -1.58}, "other_relaxed_structures": [{"binding": "1 of its O is bonded to 1 Ru of the surface.", "closest_bonds": ["adsorbate O (which had bonds to 1 P) to surface Ru, 2.10 Å"], "energy_from_the_same_zero_eV": -1.78}], "structure": {"about": "In Å, from the slab's nearest atom, with z along the outward normal.", "cell_ang": [[13.485, 0.0, 0.0], [-6.743, 11.678, 0.0], [0.0, 0.0, 30.0]], "adsorbate": ["C 1.90 -4.90 3.40", "C 0.54 -4.23 3.37", "C 0.65 -2.71 3.38", "C -0.72 -2.03 3.40", "P -0.59 -0.26 3.25", "O 0.27 0.20 2.11", "O -2.02 0.39 3.26", "O 0.04 0.16 4.64", "H 2.53 -4.55 2.57", "H 2.44 -4.67 4.32", "H 1.83 -5.99 3.31", "H -0.07 -4.58 4.20", "H 0.00 -4.54 2.45", "H 1.25 -2.38 4.23", "H 1.20 -2.39 2.48", "H -1.34 -2.37 2.56", "H -1.28 -2.26 4.31", "H -2.35 0.67 2.38", "H 0.33 1.08 4.67"], "nearest_atoms_of_the_slab": ["Ru 0.00 0.00 0.00", "Ru -0.01 -4.69 -0.03", "Ru 1.36 -2.36 -0.04", "Ru -2.73 -0.01 -0.05", "Ru -1.38 -2.36 -0.05", "Ru 2.70 -4.68 -0.03", "Ru -1.38 2.35 -0.04", "Ru 1.36 2.35 -0.05", "Ru 2.72 0.00 -0.05", "Ru -4.05 2.32 -0.04", "Ru 1.34 -7.02 -0.04", "Ru -2.71 -4.68 -0.04", "Ru 4.05 -2.34 -0.04", "Ru -4.05 -2.34 -0.04", "Ru -1.36 -7.02 -0.04", "Ru 5.39 -4.68 -0.04", "Ru 4.05 -7.02 -0.04"]}}, "as_the_other_functionals_relaxed_it": {"rev-vdW-DF2": {"lattice_longer_by_percent": 0.5, "bond_from_its_O_to_Ru_ang": 2.14}, "vdW-DF2": {"lattice_longer_by_percent": 3.6, "bond_from_its_O_to_Ru_ang": 2.25}}, "orbital_levels_from_the_vacuum_eV": {"about": "An empty level within 1.2 eV of the vacuum is left out.", "r²SCAN+rVV10": {"free_adsorbate": {"highest_filled": -7.17}}}, "runs_below": "They are those on the slab with its adsorbate, and any that ran out of memory. The references' had like inputs, and are left out with their warnings. The first steps were stopped after six on purpose, which the DFT code can call a failure.", "run_times": ["relaxations with a learned potential, and not DFT (119 atoms): 40 s on one shared H100.", "search for poses with the learned potential PET-MAD-S 1.6.0 and D3 (119 atoms): 1,280 s on 16 vCPUs (Intel Xeon).", "run in the DFT code that needed more memory, 9 runs: 77 to 196 s each on 8 vCPUs (AMD EPYC).", "r²SCAN+rVV10 first steps from several poses in the DFT code, 3 runs (119 atoms): 565 to 1,172 s each on 16 vCPUs (AMD EPYC).", "r²SCAN+rVV10 relaxation, 4 runs (119 atoms): 150 to 1,558 s each on 16 vCPUs (AMD EPYC, Intel Xeon).", "r²SCAN+rVV10 single point, 4 runs (119 atoms): 442 to 955 s each on 16 vCPUs (AMD EPYC).", "rev-vdW-DF2 relaxation (119 atoms): 1,997 s on 8 vCPUs (AMD EPYC).", "rev-vdW-DF2 single point (119 atoms): 187 s on 16 vCPUs (AMD EPYC).", "vdW-DF2 relaxation (119 atoms): 1,111 s on 16 vCPUs (AMD EPYC).", "vdW-DF2 single point (119 atoms): 146 s on 32 vCPUs (AMD EPYC)."]}